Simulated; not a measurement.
{"formula": "K2FeF5·H2O", "space_group": "C2/c", "property": "phonon spectrum", "method": {"name": "harmonic phonons by finite displacements in r²SCAN+U", "program": "Our DFT code for the forces and phonopy 4.13 for the interpolation, with our own scripts for the force constants and sums", "known_error": "In our tests of r²SCAN, 11 of 136 crystals with a measured structure had an imaginary mode, and in 7 crystals whose lowest mode was at 20i to 73i cm⁻¹, VASP's lay within 9 cm⁻¹ of it."}, "notes": ["The force constants are from frozen waves at 6 distinct wavevectors, on a superlattice that is at least 12 Å across.", "The LO–TO splitting is from Born charges and ε∞ found by perturbation theory in our DFT code with PBEsol+U, on the crystal as relaxed in PBEsol+U, with a U of 3.5 eV on Fe, so the longitudinal modes and the highest frequency are less sure than the rest.", "The optical frequencies at Γ are without the shift of the longitudinal modes.", "The zone's boundary is listed only where a wave doubles the cell.", "The dispersion's lines are in the reciprocal axes of the conventional cell, and run from Γ up to the wave that doubles the primitive cell. A point with * is interpolated, which is least sure for the lowest branches, and can make a real mode imaginary. At ζ = 0 the longitudinal modes have their shift for that direction.", "A negative frequency is an imaginary one.", "Wavevectors q are in the reciprocal axes of the conventional cell.", "The remaining notes are on the crystal's structure and ground state.", "In our tests on five chlorides and bromides, the gap in r²SCAN with a U was up to 1.5 eV too narrow. We have tested no fluoride, whose gap may be several eV too narrow.", "r²SCAN+U can choose the wrong magnetic order, or give one to a crystal that really has none."], "caution": "Some of these results are doubtful; see the notes after them.", "values": {"has_imaginary_modes": true, "most_imaginary_frequency_cm-1": -30, "most_imaginary_at": "Γ", "highest_frequency_cm-1": 3350, "optical_frequencies_at_gamma_cm-1": [-30, 31, 67, 83, 99, 99, 106, 111, 120, 122, 125, 133, 133, 139, 142, 143, 148, 148, 153, 160, 160, 166, 174, 186, 190, 193, 218, 240, 241, 248, 250, 254, 255, 259, 265, 266, 269, 340, 346, 355, 361, 388, 417, 437, 452, 456, 474, 479, 487, 509, 513, 712, 721, 830, 839, 842, 866, 1595, 1602, 3226, 3255, 3266, 3268], "highest_longitudinal_frequency_at_gamma_cm-1": 3350, "frequencies_at_zone_boundary_cm-1": {"q = (1, 0, 0)": [-19, 39, 56, 64, 69, 78, 80, 89, 94, 100, 109, 110, 115, 117, 118, 136, 139, 142, 143, 143, 147, 150, 166, 168, 169, 183, 190, 192, 200, 218, 232, 239, 245, 250, 257, 267, 267, 269, 272, 280, 338, 346, 354, 365, 412, 412, 440, 443, 458, 480, 482, 502, 510, 515, 716, 739, 834, 837, 841, 864, 1594, 1603, 3226, 3260, 3261, 3271], "q = (0, 0, 1/2)": [-18, -18, 50, 50, 55, 55, 93, 93, 100, 100, 116, 116, 119, 119, 132, 132, 143, 143, 147, 147, 152, 152, 160, 160, 174, 174, 192, 192, 217, 217, 240, 240, 248, 248, 256, 256, 269, 269, 282, 282, 325, 325, 375, 375, 379, 379, 458, 458, 483, 483, 501, 501, 520, 520, 724, 724, 836, 836, 859, 859, 1598, 1598, 3235, 3235, 3309, 3309], "q = (1/2, 1/2, 1/2)": [-11, 32, 43, 60, 60, 68, 84, 87, 92, 110, 113, 115, 120, 124, 128, 130, 131, 134, 143, 151, 153, 158, 164, 166, 168, 172, 187, 189, 213, 223, 235, 242, 248, 248, 258, 259, 269, 274, 280, 291, 317, 329, 365, 380, 384, 391, 433, 435, 474, 479, 504, 505, 520, 533, 716, 732, 830, 830, 858, 859, 1596, 1597, 3234, 3235, 3281, 3303], "q = (1/2, 1/2, 0)": [15, 29, 51, 59, 63, 65, 87, 89, 95, 99, 109, 112, 119, 123, 124, 128, 135, 140, 142, 145, 147, 154, 160, 161, 169, 179, 189, 195, 198, 217, 238, 242, 242, 252, 253, 260, 264, 270, 281, 284, 344, 351, 352, 364, 392, 410, 443, 445, 459, 471, 497, 508, 514, 520, 721, 726, 832, 839, 840, 865, 1592, 1603, 3226, 3257, 3262, 3282], "q = (1, 0, 1/2)": [26, 26, 63, 63, 78, 78, 84, 84, 103, 103, 111, 111, 119, 119, 120, 120, 134, 134, 147, 147, 150, 150, 164, 164, 179, 179, 192, 192, 215, 215, 236, 236, 247, 247, 265, 265, 271, 271, 284, 284, 323, 323, 368, 368, 385, 385, 455, 455, 488, 488, 491, 491, 511, 511, 728, 728, 828, 828, 859, 859, 1598, 1598, 3234, 3234, 3285, 3285]}, "dispersion_cm-1": {"(ζ, 0, 0)": {"ζ = 0": [-30, 0, 0, 0, 43, 67, 83, 99, 99, 106, 111, 120, 124, 125, 133, 133, 139, 142, 146, 148, 153, 158, 160, 166, 174, 186, 187, 190, 193, 218, 240, 241, 248, 254, 254, 255, 259, 265, 266, 274, 340, 350, 355, 361, 388, 417, 440, 452, 456, 474, 487, 509, 513, 531, 721, 739, 834, 839, 842, 866, 1595, 1602, 3226, 3261, 3266, 3268], "ζ = 1/2*": [-25, 37, 40, 40, 60, 71, 79, 94, 98, 103, 109, 113, 119, 122, 126, 131, 140, 141, 145, 146, 150, 153, 163, 169, 176, 178, 188, 192, 196, 218, 237, 242, 244, 251, 257, 260, 264, 267, 270, 278, 338, 348, 352, 365, 399, 411, 442, 446, 457, 478, 487, 510, 513, 518, 718, 739, 834, 840, 840, 865, 1594, 1602, 3225, 3262, 3263, 3270], "ζ = 1": [-19, 39, 56, 64, 69, 78, 80, 89, 94, 100, 109, 110, 115, 117, 118, 136, 139, 142, 143, 143, 147, 150, 166, 168, 169, 183, 190, 192, 200, 218, 232, 239, 245, 250, 257, 267, 267, 269, 272, 280, 338, 346, 354, 365, 412, 412, 440, 443, 458, 480, 482, 502, 510, 515, 716, 739, 834, 837, 841, 864, 1594, 1603, 3226, 3260, 3261, 3271]}, "(0, ζ, 0)": {"ζ = 0": [-30, 0, 0, 0, 31, 67, 83, 99, 99, 106, 111, 120, 122, 125, 133, 133, 139, 142, 143, 148, 148, 153, 160, 160, 174, 183, 186, 190, 193, 218, 240, 241, 248, 250, 254, 255, 265, 266, 269, 303, 340, 346, 355, 361, 388, 432, 437, 452, 474, 479, 480, 487, 513, 523, 712, 721, 830, 839, 842, 866, 1596, 1602, 3226, 3255, 3266, 3299], "ζ = 1/12*": [-30, 7, 10, 15, 32, 67, 83, 98, 98, 107, 111, 120, 121, 126, 132, 133, 138, 143, 143, 146, 149, 154, 159, 160, 174, 183, 187, 189, 194, 218, 239, 241, 246, 251, 253, 256, 265, 266, 270, 303, 340, 346, 355, 361, 388, 431, 437, 452, 473, 479, 481, 487, 513, 522, 712, 721, 830, 839, 842, 866, 1595, 1602, 3226, 3256, 3266, 3298], "ζ = 1/2*": [-9, 22, 47, 55, 64, 79, 82, 89, 93, 96, 107, 112, 119, 121, 126, 128, 128, 139, 143, 146, 147, 156, 159, 164, 173, 181, 190, 193, 200, 215, 235, 238, 244, 252, 253, 263, 267, 267, 271, 298, 346, 347, 355, 364, 394, 412, 438, 448, 466, 480, 492, 494, 511, 519, 716, 729, 832, 838, 841, 865, 1592, 1603, 3226, 3258, 3263, 3284], "ζ = 1": [-19, 39, 56, 64, 69, 78, 80, 89, 94, 100, 109, 110, 115, 117, 118, 136, 139, 142, 143, 143, 147, 150, 166, 168, 169, 183, 190, 192, 200, 218, 232, 239, 245, 250, 257, 267, 267, 269, 272, 280, 338, 346, 354, 365, 412, 412, 440, 443, 458, 480, 482, 502, 510, 515, 716, 739, 834, 837, 841, 864, 1594, 1603, 3226, 3260, 3261, 3271]}, "(0, 0, ζ)": {"ζ = 0": [-30, 0, 0, 0, 37, 67, 83, 99, 100, 106, 111, 120, 125, 133, 133, 135, 139, 142, 144, 148, 152, 153, 160, 160, 166, 174, 186, 190, 193, 232, 240, 242, 248, 254, 255, 259, 263, 265, 266, 278, 340, 354, 355, 361, 388, 417, 452, 456, 474, 474, 487, 509, 513, 529, 721, 724, 839, 840, 842, 866, 1595, 1602, 3226, 3266, 3268, 3340], "ζ = 1/4*": [-27, 14, 27, 36, 49, 66, 75, 96, 101, 109, 114, 118, 122, 126, 130, 135, 142, 143, 147, 147, 152, 153, 158, 164, 168, 176, 187, 190, 200, 230, 240, 242, 248, 250, 256, 257, 264, 267, 271, 282, 331, 340, 360, 369, 385, 399, 452, 466, 475, 479, 488, 511, 512, 526, 722, 724, 834, 840, 850, 865, 1596, 1601, 3227, 3249, 3287, 3331], "ζ = 1/2": [-18, -18, 50, 50, 55, 55, 93, 93, 100, 100, 116, 116, 119, 119, 132, 132, 143, 143, 147, 147, 152, 152, 160, 160, 174, 174, 192, 192, 217, 217, 240, 240, 248, 248, 256, 256, 269, 269, 282, 282, 325, 325, 375, 375, 379, 379, 458, 458, 483, 483, 501, 501, 520, 520, 724, 724, 836, 836, 859, 859, 1598, 1598, 3235, 3235, 3309, 3309]}}, "density_of_states": {"bin_width_cm-1": 200, "percent_of_modes": [42, 26, 13, 3, 6, 0, 0, 2, 1, 0, 0, 0, 0, 0, 0, 0, 6], "percent_imaginary": 0.9}, "mean_frequency_cm-1": null, "zero_point_energy_meV_per_atom": null, "vibrational_entropy_J_per_K_mol_atoms": null, "isochoric_heat_capacity_J_per_K_mol_atoms": null}, "structure": {"cell": {"a": 9.714, "b": 7.879, "c": 7.868, "beta": 97.92}, "sites": [["K", "8f", 0.2027, 0.004, 0.0381], ["Fe", "4e", 0, 0.2958, 0.25], ["O", "4e", 0, 0.5581, 0.25], ["H", "8f", 0.0293, 0.3729, 0.6564], ["F", "4e", 0, 0.0512, 0.25], ["F", "8f", 0.0793, 0.2959, 0.4911], ["F", "8f", 0.1843, 0.3063, 0.1871]], "relaxed_in": "r²SCAN+U (U = 2.5 eV on Fe)", "starting_structure": "a calculated one from the Materials Project"}, "ground_state": {"method": "r²SCAN+U", "program": "our DFT code", "energy_above_hull_meV_per_atom": 2, "magnetic_order": "antiferromagnetic"}, "notes_on_the_results": {"notes": ["There are imaginary modes at 4 of the 6 wavevectors that were calculated. The lowest calculated mode is 30i cm⁻¹ at Γ. It has 62% of its kinetic energy on O, 20% on F and 12% on Fe. O moves furthest. So the crystal would distort at 0 K, unless zero-point motion prevents it. Heat can make such a structure stable, which harmonic phonons can't show.", "The sums over the modes don't count as values, since they need every mode to be real. With every imaginary mode, which is 0.9% of all, taken as a real one of the same size, the sums over the zone give a mean frequency of 507 cm⁻¹, a zero-point energy of 94.2 meV per atom, and at 298 K an entropy of 24.7 and a heat capacity of 18.8 J/(K·mol of atoms). The lowest gap in the spectrum runs from 303 to 317 cm⁻¹.", "The forces are those of its calculated antiferromagnetic order at 0 K."]}, "run_times": {"this_property": ["Our DFT code, r²SCAN+U single point (22 atoms, 32 k-points, spin-polarised): 40 s on 4 vCPUs (AMD EPYC).", "Our DFT code, r²SCAN+U single point, 154 runs (spin-polarised): from 10 s (22 atoms, 32 k-points) to 41 s (44 atoms, 16 k-points) on 16 vCPUs, summing to 57 min.", "Our DFT code, PBEsol+U single point (22 atoms, 32 k-points, spin-polarised): 23 s on 4 vCPUs (AMD EPYC).", "Our DFT code, PBEsol+U single point (22 atoms, 147 k-points, spin-polarised): 22 s on 16 vCPUs (AMD EPYC).", "Our DFT code, PBEsol+U relaxation (22 atoms, 32 k-points, spin-polarised, 7 steps): 19 s on 16 vCPUs (AMD EPYC).", "Our DFT code, PBEsol+U single point with band energies, 2 runs (22 atoms, 147 k-points, spin-polarised): 37 s (bands at 85 k-points) and 37 s (bands at 59 k-points) on 16 vCPUs (AMD EPYC).", "Our DFT code, PBEsol+U DFPT permittivity and Born charges with their ground state (22 atoms, 36 k-points, further k-points of its own for the field's response, spin-polarised): 32 s on 16 vCPUs (AMD EPYC).", "phonopy, phonon spectrum and thermal properties from given force constants (22 atoms): 7 s on 4 vCPUs (AMD EPYC).", "phonopy, phonon density of states from given force constants (22 atoms): 3 s on 4 vCPUs (AMD EPYC).", "phonopy, phonon dispersion from given force constants (22 atoms): 2 s on 4 vCPUs (AMD EPYC).", "Together these used 16 vCPU-hours."]}}